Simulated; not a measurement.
{"formula": "C6H9N3O5", "space_group": "P-1", "property": "effective masses", "method": {"name": "r²SCAN+rVV10 without spin–orbit coupling or phonons, as the bare bands' conductivity masses, averaged over each edge's carriers at 300 K", "program": "The DFT code and BoltzTraP2 26.3.1"}, "notes": ["A carrier's mass is the harmonic mean over directions.", "The distance to the next band is the least at one k-point, among the states within 0.1 eV of the edge.", "A density-of-states mass gives the effective density of states at 300 K, and can lie under the conductivity mass where a band isn't parabolic.", "Values are capped at 50 mₑ. A heavier mass is only rough, and the interpolation's noise can make it far too light.", "Coordinates of k are in the reciprocal axes of the conventional cell.", "The remaining notes are on the crystal's structure and ground state.", "In a crystal of molecules, the gap in r²SCAN+rVV10 was typically 35 to 45% narrower than by G₀W₀ in our tests."], "values": {"electron_mass_mₑ": 5.0, "electron_masses_by_direction_mₑ": {"at 22° from [1−1−1]": 3.9, "at 8° from [110]": 4.3, "at 16° from [01−1]": 8.9}, "electron_density_of_states_mass_mₑ": 4.2, "effective_density_of_conduction_states_at_300_K_per_cm3": 2.2e+20, "conduction_bottom_at": "zone-boundary point k = (0, 0.5, 0)", "distance_to_the_next_conduction_band_eV": 0.08, "hole_mass_mₑ": 8.2, "hole_masses_by_direction_mₑ": {"along a": 2.9, "at 20° from the normal to the ab plane": "over 50", "at 20° from b": "over 50"}, "hole_density_of_states_mass_mₑ": 10, "effective_density_of_valence_states_at_300_K_per_cm3": 8.1e+20, "valence_top_at": "zone-boundary point k = (0, 0.5, 0)", "distance_to_the_next_valence_band_eV": 0.08}, "structure": {"cell": {"a": 6.065, "b": 6.289, "c": 11.03, "alpha": 74.81, "beta": 84.09, "gamma": 86.87}, "sites": [["C", "2i", 0.1689, 0.278, 0.3532], ["C", "2i", 0.1829, 0.5061, 0.3332], ["C", "2i", 0.1889, 0.1994, 0.2478], ["C", "2i", 0.229, 0.5618, 0.1194], ["C", "2i", 0.2851, 0.2877, 0.8299], ["C", "2i", 0.321, 0.1847, 0.7163], ["H", "2i", 0.1459, 0.1688, 0.4467], ["H", "2i", 0.1723, 0.5777, 0.4134], ["H", "2i", 0.1837, 0.0267, 0.2485], ["H", "2i", 0.2384, 0.2769, 0.0529], ["H", "2i", 0.2633, 0.8576, 0.9884], ["H", "2i", 0.2664, 0.6249, 0.9275], ["H", "2i", 0.31, 0.6436, 0.6239], ["H", "2i", 0.3398, 0.9098, 0.6675], ["H", "2i", 0.4609, 0.7729, 0.5092], ["O", "2i", 0.2673, 0.1588, 0.9382], ["O", "2i", 0.2779, 0.4933, 0.8017], ["O", "2i", 0.3239, 0.9702, 0.7466], ["O", "2i", 0.3295, 0.7901, 0.5655], ["O", "2i", 0.3446, 0.3021, 0.6082], ["N", "2i", 0.2105, 0.6468, 0.2205], ["N", "2i", 0.22, 0.3402, 0.1335], ["N", "2i", 0.2574, 0.6904, 0.004]], "relaxed_in": "r²SCAN+rVV10", "starting_structure": "a measured one from the Crystallography Open Database"}, "ground_state": {"method": "r²SCAN+rVV10", "program": "dft", "energy_above_hull_meV_per_atom": 147, "magnetic_order": "none"}, "notes_on_the_results": {"notes": ["Holes, whose edge lies at the zone-boundary point k = (0, 0.5, 0): 2.90 mₑ along a, 53 at 20° from the normal to the ab plane and 460 at 20° from b, with a harmonic mean of 8.21. Their density-of-states mass, with all bands and valleys, is 10.2 mₑ. At the edge's own wavevector, the next band lies 0.17 eV lower. Among the states within 0.1 eV of the edge, that vertical distance falls to about 0.08 eV.", "The remaining notes are on the crystal's structure and ground state.", "Its volume ends 5% smaller than in the measured structure from which it began. The calculation leaves out thermal and zero-point expansion."], "on_the_method": {"known_error": "We have no test on crystals of molecules or on bands as narrow as its electrons' and holes', whose masses depend strongly on the functional, and whose real carriers often hop as small polarons."}}, "run_times": {"this_property": ["r²SCAN+rVV10 single point with band energies, 4 runs (46 atoms, 24 k-points): from 11 s (bands at 76 k-points) to 48 s (bands at 295 k-points) on 16 vCPUs, summing to 1.9 min.", "BoltzTraP2, band interpolation and Boltzmann transport (46 atoms, 6 bands, 335 irreducible k-points): 4 s on 4 vCPUs (AMD EPYC).", "Together these used 31 vCPU-minutes."]}}